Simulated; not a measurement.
{"formula": "BaAg2CuV2O8", "space_group": "P-1", "property": "electric field gradients and quadrupole couplings", "method": {"name": "r²SCAN", "program": "dft", "known_error": "In our tests on 74 crystals, none a known magnet or with a U, 83 quadrupole couplings lay typically 10% from the measured ones, but small ones can be far off, and in four salts with nearly degenerate d orbitals Fe's Mössbauer splittings were mostly 1.6 to 3 times too large."}, "notes": ["The gradients are for atoms at rest. Vzz is the tensor's principal value of largest size. A coupling is the size of eQVzz/h, for the isotope's tabulated quadrupole moment Q (Stone, IAEA, INDC(NDS)-0833, 2021). A site's number counts its element's sites in the structure's order.", "The gradients are those of the magnetic state, whose order, uneven filling of the orbitals or slight distortion can give a site a gradient or an asymmetry that the structure's symmetry forbids. Where it makes a site's atoms differ, the largest is given. An NQR line leaves out the hyperfine field of that order, which would split it.", "The remaining notes are on the crystal's structure and ground state.", "r²SCAN binds monovalent Cu in oxides too weakly against divalent Cu and the metal, by about 0.1 eV for each Cu atom in our test against measurement. So it makes Cu₂O unstable against CuO and Cu, though the real one is stable.", "r²SCAN can choose the wrong magnetic order, or give one to a crystal that really has none."], "caution": "Some of these results are doubtful; see the notes after them.", "structure": {"cell": {"a": 5.396, "b": 5.629, "c": 14.25, "alpha": 95.94, "beta": 90.85, "gamma": 117.09}, "sites": [["Ag", "2i", 0.2887, 0.5939, 0.0906], ["Ag", "2i", 0.3328, 0.6789, 0.5906], ["Ba", "2i", 0.0527, 0.0715, 0.7521], ["Cu", "1a", 0, 0, 0], ["Cu", "1b", 0, 0, 0.5], ["V", "2i", 0.3344, 0.6741, 0.3723], ["V", "2i", 0.3713, 0.7428, 0.875], ["O", "2i", 0.0746, 0.7512, 0.4153], ["O", "2i", 0.1831, 0.4551, 0.9242], ["O", "2i", 0.2586, 0.3542, 0.3902], ["O", "2i", 0.2811, 0.992, 0.9171], ["O", "2i", 0.2692, 0.1498, 0.1071], ["O", "2i", 0.2848, 0.6697, 0.7583], ["O", "2i", 0.3344, 0.0931, 0.5786], ["O", "2i", 0.3484, 0.7085, 0.2558]], "relaxed_in": "r²SCAN", "starting_structure": "a calculated one from the Materials Project"}, "values": {"sites": {"Ag1": {"Vzz_1e21_V_per_m2": -4.38, "asymmetry": 0.57}, "Ag2": {"Vzz_1e21_V_per_m2": 5.12, "asymmetry": 0.54}, "Ba": {"Vzz_1e21_V_per_m2": -9.96, "asymmetry": 0.19, "isotope": "137Ba", "quadrupole_coupling_size_MHz": 56.9, "highest_NQR_line_MHz": 28.6}, "Cu1": {"Vzz_1e21_V_per_m2": -10.7, "asymmetry": 0.04, "Vzz_axis": "at 89° to its shortest bond (to O)", "isotope": "63Cu", "quadrupole_coupling_size_MHz": 56.9, "highest_NQR_line_MHz": 28.4}, "Cu2": {"Vzz_1e21_V_per_m2": -13.6, "asymmetry": 0.01, "Vzz_axis": "at 88° to its shortest bond (to O)", "isotope": "63Cu", "quadrupole_coupling_size_MHz": 72.6, "highest_NQR_line_MHz": 36.3}, "V1": {"Vzz_1e21_V_per_m2": 1.92, "asymmetry": 0.97, "isotope": "51V", "quadrupole_coupling_size_MHz": 2.41, "highest_NQR_line_MHz": 0.464}, "V2": {"Vzz_1e21_V_per_m2": -0.64, "asymmetry": 0.82, "isotope": "51V", "quadrupole_coupling_size_MHz": 0.801, "highest_NQR_line_MHz": 0.159}, "O1": {"Vzz_1e21_V_per_m2": 4.13, "asymmetry": 0.58, "isotope": "17O", "quadrupole_coupling_size_MHz": 2.55, "highest_NQR_line_MHz": 0.724}, "O2": {"Vzz_1e21_V_per_m2": -1.55, "asymmetry": 0.35, "isotope": "17O", "quadrupole_coupling_size_MHz": 0.958, "highest_NQR_line_MHz": 0.281}, "O3": {"Vzz_1e21_V_per_m2": -2.37, "asymmetry": 0.93, "isotope": "17O", "quadrupole_coupling_size_MHz": 1.47, "highest_NQR_line_MHz": 0.392}, "O4": {"Vzz_1e21_V_per_m2": -4.16, "asymmetry": 0.95, "isotope": "17O", "quadrupole_coupling_size_MHz": 2.58, "highest_NQR_line_MHz": 0.687}, "O5": {"Vzz_1e21_V_per_m2": 4.43, "asymmetry": 0.65, "isotope": "17O", "quadrupole_coupling_size_MHz": 2.74, "highest_NQR_line_MHz": 0.768}, "O6": {"Vzz_1e21_V_per_m2": 2.32, "asymmetry": 0.56, "isotope": "17O", "quadrupole_coupling_size_MHz": 1.44, "highest_NQR_line_MHz": 0.409}, "O7": {"Vzz_1e21_V_per_m2": 3.75, "asymmetry": 0.88, "isotope": "17O", "quadrupole_coupling_size_MHz": 2.32, "highest_NQR_line_MHz": 0.627}, "O8": {"Vzz_1e21_V_per_m2": 2.9, "asymmetry": 0.53, "isotope": "17O", "quadrupole_coupling_size_MHz": 1.8, "highest_NQR_line_MHz": 0.513}}}, "ground_state": {"method": "r²SCAN", "program": "dft", "energy_above_hull_meV_per_atom": 13, "magnetic_order": "antiferromagnetic"}, "notes_on_the_results": {"notes": ["By Löwdin's projections, Cu1's d orbitals hold 9.26 electrons, and dxy + dx²−y² − (dxz + dyz)/2 − dz² is −0.60, with z along the axis of Vzz; Cu2's d orbitals hold 9.23 electrons, and dxy + dx²−y² − (dxz + dyz)/2 − dz² is −0.63, with z along the axis of Vzz. These counts move charge from anions to cations, so they compare only between sites with like neighbours, and to about 0.03 electron. A positive imbalance makes Vzz more positive, but uneven p orbitals, which aren't counted, often outweigh it.", "Where the asymmetry is near 1, Vzz's sign and axis say little.", "The remaining notes are on the crystal's structure and ground state.", "Without a U, the gap in r²SCAN of a compound with moments on an open d shell can be several times too narrow."]}, "run_times": {"this_property": ["r²SCAN single point with electric field gradients (56 atoms, 64 k-points, spin-polarised): 4.3 min on 16 vCPUs (AMD EPYC).", "r²SCAN single point (56 atoms, 64 k-points, spin-polarised): 6.1 min on 16 vCPUs (AMD EPYC).", "Together these used 2.8 vCPU-hours."]}}